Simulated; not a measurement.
{"formula": "Cs2BaV3F12", "space_group": "C2/m", "property": "Bader charges", "method": {"name": "r²SCAN+U (U = 1 eV on V), with Bader's analysis of the density", "program": "our DFT code", "known_error": "In our tests on over 100 crystals, our DFT code's and VASP's mean charges of an element differed by 0.01 e in the median, and by about 0.3 e at most, in perchlorates, where our DFT code's match a calculation with all the electrons."}, "notes": ["Sites are numbered by element in the order of the structure's list, and are given only where an element's atoms differ by 0.05 e or more.", "A Bader charge is not an oxidation state: in a salt it's usually smaller, and in an alloy it also counts how the atoms share the space.", "Our own script averages the atoms' charges, and gives any maximum of the density on a bond between two like atoms of a non-metal or metalloid to those atoms.", "Electrons between the atoms, as in an electride, count as an atom's unless the density has a maximum there.", "The remaining notes are on the crystal's structure and ground state.", "r²SCAN+U can choose the wrong magnetic order, or give one to a crystal that really has none.", "With a U, an order of the d orbitals can distort a crystal far more than it really does."], "caution": "The crystal's structure or ground state is in some doubt; see the notes after the results.", "structure": {"cell": {"a": 13.165, "b": 7.563, "c": 7.318, "beta": 123.15}, "sites": [["Cs", "4i", 0.3734, 0, 0.1637], ["Ba", "2a", 0, 0, 0], ["V", "2c", 0, 0, 0.5], ["V", "4f", 0.25, 0.25, 0.5], ["F", "4i", 0.1233, 0, 0.7996], ["F", "4i", 0.3031, 0, 0.5311], ["F", "8j", 0.0807, 0.1817, 0.4289], ["F", "8j", 0.1768, 0.231, 0.1824]], "relaxed_in": "r²SCAN+U (U = 1 eV on V)", "starting_structure": "a calculated one from the Alexandria database"}, "values": {"mean_charges_e": {"Cs": 0.94, "Ba": 1.74, "V": 1.97, "F": -0.79}, "charges_of_unlike_sites_e": {"V1": 2.11, "V2": 1.9}, "mean_basin_volumes_Å3": {"Cs": 36.0, "Ba": 23.7, "V": 8.5, "F": 15.1}}, "ground_state": {"method": "r²SCAN+U", "program": "our DFT code", "energy_above_hull_meV_per_atom": 12, "magnetic_order": "ferromagnetic", "kind_of_order_is_decided_in_this_method": false}, "notes_on_the_results": {"notes": ["The remaining notes are on the crystal's structure and ground state.", "The crystal's relaxation moved far from the starting structure.", "The crystal's relaxation began in space group R-3m with 18 atoms in the primitive cell, and didn't keep that symmetry.", "The magnetic order is undecided, since the lowest states are too close to rank with confidence.", "The ground state's Fermi level lies about 0.3 eV above a gap of about 0.5 eV, with 1 electron between them for every 18 atoms, and about 0.3 eV below a gap of about 1.2 eV, with 2 holes between them for every 18 atoms.", "The crystal comes out as a metal with its U, which suits insulators: a U favours moments, and an order of charges or orbitals that would open a gap can be missed."]}, "run_times": {"this_property": ["Our DFT code, r²SCAN+U single point with Bader charges (18 atoms, 400 k-points, spin-polarised): 2.2 min on 16 vCPUs (Intel Xeon)."]}}